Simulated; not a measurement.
{"material": "amorphous In₃₀Sn₂₇Ge₂₆Zn₁₇ oxide", "family": "amorphous oxide semiconductors", "design": {"base": "In", "second": "Ge", "second_percent": 26, "third": "Zn", "third_percent": 17, "fourth": "Sn", "fourth_percent": 27}, "nominal_atomic_percent": {"Ge": 9.7, "In": 11.19, "O": 62.69, "Sn": 10.07, "Zn": 6.34}, "method": "The learned potential PET-MAD-S 1.6 cooled 6 melts of about 99 atoms (starting temperature 3500 to 4100 K) at 78 to 89 K/ps, with its pressure corrected to DFT's, to 45% of their starting temperature, and then to 300 K in a few ps. r²SCAN+rVV10 then relaxed each glass's atoms and volume at 0 K. Springs kept the hot anions from pairing. So fast a quench leaves more disorder than a real glass has, and the composition may really crystallise or unmix. VASP then calculated the cells in r²SCAN+rVV10 at one k-point, without spin. A cell counts as relaxed if no force is over 0.15 eV/Å. A learned potential proposes how the ions follow a strain or a field, and directions in which it slides are pinned. That can leave one cell's modulus a fifth too high. The moduli are Voigt's averages, an upper bound. Neighbours are counted within 1.32 times the cation's usual distance to its three nearest anions, and their means are over the cations. The mean bond length averages each kind of bond's median. The formation energy is from the elements' crystals and molecules, whose runs had their own cutoff and k-meshes, with no correction. The electrons' responses are plain r²SCAN's. ε∞ is from our DFT code, by perturbation theory on a 3×3×3 mesh, with the cells as VASP had relaxed them. The ions' part of κ is VASP's, with Born charges from a finite field at one k-point. The spectrum is VASP's, of independent electrons on a 3×3×3 mesh, with the empty bands raised by HSE06's shift. Tauc's line is fitted where α is 30,000 to 200,000 per cm, and no gap is given where it ends well below the cells' lowest transitions. The index is at 633 nm, from our DFT code's ε∞, with that spectrum's dispersion.", "check_against_measurements": {"summary": "Against measurements on dense films and bulk glasses of oxides and oxynitrides, this method's mean error, and its root-mean-square error in a change, were: density 1% low and 5% (45 cases); Young's modulus 18% low and 21% (29 cases); index 1% high and 3% (34 cases); dielectric constant κ 3% low and 37% (76 cases); Tauc gap 13% low and 23% (31 cases, and 1 with no value). Over amorphous materials of all sorts, they were 1% high and 2% for 50 bond lengths, and 1% high and 13% for 53 coordination numbers. No formation energy or thermal conductivity was compared. Those cases had ε∞ from VASP's finite field at one k-point, so the index and κ with our DFT code's ε∞ haven't been compared with measurements.", "properties": {"density": {"bar": "met", "least_change_taken_as_resolved": "12%"}, "Young's modulus": {"bar": "missed, with an error in a change of 21% (23% among films), against a bar of 11% and 64% for predicting no change", "least_change_taken_as_resolved": "26%"}, "refractive index": {"bar": "missed, with an error in a change of 4.1% among films, against a bar of 3.5% and 19% for predicting no change", "least_change_taken_as_resolved": "7%"}, "dielectric constant κ": {"bar": "missed, with an error in a change of 37% (45% among films), against a bar of 15% and 90% for predicting no change", "least_change_taken_as_resolved": "57%"}, "mean bond length": {"bar": "missed, with an error in a change of 2.7% among films, against a bar of 2% and 22% for predicting no change", "least_change_taken_as_resolved": "4%"}, "mean coordination number": {"bar": "missed, with an error in a change of 13% (15% among films), against a bar of 10% and 69% for predicting no change", "least_change_taken_as_resolved": "17%"}}}, "density_g_per_cm3": {"mean": 5.964, "standard_error": 0.039, "cells": 6}, "youngs_modulus_gpa": {"mean": 100.163, "standard_error": 5.547, "cells": 6}, "refractive_index": {"mean": 2.038, "standard_error": 0.007, "cells": 4}, "static_dielectric_constant": {"mean": 13.22, "standard_error": 0.482, "cells": 4}, "mean_coordination": {"mean": 5.239, "standard_error": 0.048, "cells": 6}, "mean_bond_length_angstrom": {"mean": 2.03, "standard_error": 0.005, "cells": 6}, "formation_energy_ev_per_atom": {"mean": -1.736, "standard_error": 0.007, "cells": 6}, "reuss_lower_bound_on_youngs_modulus_gpa": 88.169, "neighbours": {"Ge": {"O": {"number": 4.362, "median_distance_angstrom": 1.785}}, "In": {"O": {"number": 5.97, "median_distance_angstrom": 2.175}}, "O": {"Ge": {"number": 0.678, "median_distance_angstrom": 1.785}, "In": {"number": 1.056, "median_distance_angstrom": 2.175}, "Sn": {"number": 0.917, "median_distance_angstrom": 2.056}, "Zn": {"number": 0.466, "median_distance_angstrom": 2.004}}, "Sn": {"O": {"number": 5.7, "median_distance_angstrom": 2.056}}, "Zn": {"O": {"number": 4.579, "median_distance_angstrom": 2.004}}}, "notes_on_the_results": {"remarks": ["HSE06's highest filled and lowest empty levels at Γ, which may be a defect's, lie 2.64, 2.36, 2.45, 2.77 eV apart in the cells. It puts the six levels on each side of the gap 1.18 eV further apart, on average, than r²SCAN does.", "No Tauc gap is given, since the fitted line ends below the cells' lowest transitions.", "The cells' own indices are 2.035, 2.047, 2.051, 2.020, and those cells' mean density is 5.966 g/cm³."]}, "run_times": ["r²SCAN response to a field in our DFT code, 4 runs (97 to 102 atoms): 30 to 35 s each on one H100."]}